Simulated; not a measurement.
{"formula": "CeOsSi", "space_group": "P4/nmm", "property": "magnetic moments under pressure", "method": {"name": "r²SCAN, from cells of slightly less and more volume with the shape and atoms relaxed, at 0 K", "program": "dft", "known_error": "In our tests of r²SCAN on three strongly magnetic metals, the net moment's fall with pressure was within 12% of the measured one in two of them, but three times too small in YFe₂, and in 29 crystals whose d ln m/d ln V was 1 or more, another meta-GGA found no magnetic order in half, and typically differed by a factor of two in the rest."}, "notes": ["The values leave out spin–orbit coupling.", "The remaining notes are on the crystal's structure and ground state.", "A real form can lie above another if it is made at high pressure or temperature. DFT can also misrank two forms, as r²SCAN puts rutile above anatase, and hcp Co above bcc.", "r²SCAN leaves the 4f electron of trivalent Ce at the Fermi level, which can make an insulator a metal. A partly filled 4f shell has several states in r²SCAN, and a calculation can end in one that is up to 0.1 eV per atom above the lowest.", "r²SCAN can give a metal moments that are too large, or that the real one lacks, and can choose the wrong order."], "caution": "The crystal's structure or ground state is in some doubt; see the notes after the results.", "values": {"log_moment_slope_with_log_volume": 1.61, "hydrostatic_bulk_modulus_GPa": 78.3}, "structure": {"origin_choice": 2, "cell": {"a": 4.215, "c": 6.901}, "sites": [["Ce", "2c", 0.25, 0.25, 0.3181], ["Os", "2a", 0.75, 0.25, 0], ["Si", "2c", 0.25, 0.25, 0.8224]], "relaxed_in": "r²SCAN", "starting_structure": "a measured one from the Crystallography Open Database"}, "ground_state": {"method": "r²SCAN", "program": "dft", "energy_above_hull_meV_per_atom": 19, "magnetic_order": "antiferromagnetic", "kind_of_order_is_decided_in_this_method": false}, "notes_on_the_results": {"notes": ["With 2% less and more volume (steps of 0.02 in ln V), and the shape and atoms relaxed, in the same magnetic order, the pressure changes by +1.68 and −1.46 GPa, which is a bulk modulus of 78.3 GPa. Each 1% of volume changes a by 0.21% and c by 0.59%.", "The integral of the spin density's size, which is 0.35 μB per atom, changes by −3.51% when squeezed and by +2.92% when stretched, so d ln m/d ln V is 1.61.", "The remaining notes are on the crystal's structure and ground state.", "The crystal lies 19 meV per atom above another structure of this formula, one from Alexandria in space group Pnma.", "The magnetic order is undecided, since the lowest states are too close to rank with confidence."]}, "run_times": {"this_property": ["r²SCAN relaxation in a fixed cell, 7 runs (12 atoms, 392 k-points, spin-polarised): from 61 s to 2.4 min (both of those: 3 steps) on 16 vCPUs (AMD EPYC), summing to 12 min."]}}